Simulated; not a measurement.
{"formula": "AuCrSe4", "space_group": "P2/m", "property": "dielectric response", "method": {"name": "PBEsol+U (U = 2.8 eV on Cr) perturbation theory, at 0 K", "program": "dft", "known_error": "In our tests of PBEsol on magnetic insulators, nearly all with a U, the electronic permittivity was typically 17% above the measured one (17 crystals, whose mean errors ran from 5 to 40%), and the static one typically 15% off, mostly too high, and at worst by about 43% (19, many measured at room temperature)."}, "notes": ["The values leave out spin–orbit coupling.", "The remaining notes are on the crystal's structure and ground state.", "r²SCAN can choose the wrong magnetic order, or give one to a crystal that really has none."], "caution": "The crystal's structure or ground state is in some doubt; see the notes after the results.", "structure": {"cell": {"a": 5.088, "b": 3.716, "c": 7.206, "beta": 91.69}, "sites": [["Au", "1a", 0, 0, 0], ["Cr", "1f", 0, 0.5, 0.5], ["Se", "2m", 0.3089, 0, 0.3961], ["Se", "2n", 0.2089, 0.5, 0.8244]], "relaxed_in": "r²SCAN", "starting_structure": "a calculated one, made by putting other elements into a structure from the Materials Project or the Crystallography Open Database and relaxing it with the learned potential PET-OMat"}, "values": {"static_permittivity": null, "electronic_permittivity": null, "ionic_permittivity": null, "refractive_index": null, "principal_refractive_indices": null, "birefringence": null, "reflectance_below_the_gap": null, "electronic_polarisability_Å3_per_formula_unit": null, "static_permittivity_tensor": null, "electronic_permittivity_tensor": null, "born_charges_e": null, "infrared_active_frequencies_cm-1": null, "permittivity_that_each_adds": null, "other_optical_frequencies_cm-1": null, "highest_polar_longitudinal_frequency_cm-1": null}, "ground_state": {"method": "r²SCAN", "program": "dft", "energy_above_hull_meV_per_atom": 0, "magnetic_order": "antiferromagnetic"}, "notes_on_the_results": {"notes": ["No permittivity is given. In r²SCAN the gap is under 0.3 eV, so the crystal was relaxed again in PBEsol+U, with a U of 2.8 eV on Cr. These results are for that crystal, and the structure that is given is the one from which it began. The new cell is 5.0% smaller. In PBEsol+U the crystal has no gap, so it screens a steady field completely.", "The remaining notes are on the crystal's structure and ground state.", "Calculated moments can open a gap as narrow as this crystal's in one that is really a metal, as r²SCAN's do in TaSe₂, though a real gap may also be wider."]}, "run_times": {"this_property": ["r²SCAN+U single point, 12 runs (12 atoms, spin-polarised): from 15 s (24 k-points, light settings) to 33 s (36 k-points) on 4 vCPUs (AMD EPYC), summing to 4.4 min.", "r²SCAN+U single point, 2 runs (12 atoms, spin-polarised): 18 s (144 k-points) and 25 s (192 k-points) on 16 vCPUs (AMD EPYC).", "r²SCAN+U search for the lowest filling of the orbitals, 2 runs (12 atoms, 12 k-points, spin-polarised, light settings): 10 to 11 s each on 4 vCPUs (AMD EPYC).", "r²SCAN+U relaxation (12 atoms, 72 k-points, spin-polarised, 6 steps): 24 s on 16 vCPUs (AMD EPYC).", "PBEsol+U single point, 12 runs (12 atoms, spin-polarised): from 12 s (30 k-points, light settings) to 25 s (36 k-points) on 4 vCPUs (AMD EPYC), summing to 3.5 min.", "PBEsol+U single point (12 atoms, 350 k-points, spin-polarised): 29 s on 16 vCPUs (AMD EPYC).", "PBEsol+U search for the lowest filling of the orbitals, 2 runs (12 atoms, 12 k-points, spin-polarised, light settings): 6 to 7 s each on 4 vCPUs (AMD EPYC).", "PBEsol+U relaxation, 2 runs (12 atoms, spin-polarised): 17 s (150 k-points, 2 steps) and 18 s (72 k-points, 7 steps) on 16 vCPUs (AMD EPYC).", "PBEsol+U single point with band energies, 3 runs (12 atoms, 350 k-points, spin-polarised): from 27 s (bands at 30 k-points) to 38 s (bands at 35 k-points) on 16 vCPUs (AMD EPYC), summing to 99 s.", "Together these used 95 vCPU-minutes."]}}